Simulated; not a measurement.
{"material": "amorphous SiO₂/largely crystalline HfO₂ with an oxide layer of 75% Ga and 25% Pr", "family": "dipole layers between amorphous silica and largely crystalline hafnia", "design": {"dopant": "Ga", "codopant": "Pr", "share": 25}, "added_cations_1e14_per_cm2": {"Ga": 5.44, "Pr": 1.81}, "method": "Learned potentials made this structure. NEP89 quenched the two films, and PET-MAD relaxed them, and then, with every mass set to 25 u, melted the middle of the stack at 5000 K, held it at 3200 K for 4.5 ps, cooled it to 1400 K in 9 ps and then to 100 K, and relaxed it. r²SCAN in our DFT code at 500 eV (PAW, Γ point, dipole correction) then relaxed it for up to 12 steps, towards 0.12 eV/Å. Atoms tagged 0 stayed where the potentials put them, and those tagged 2 moved as one body. The undoped stacks' and crystalline oxides' values were calculated beforehand in our DFT code, with the same PAW files. A threshold shift is the vacuum step of a blank, which is the same stack with a layer of HfO₂, less this stack's. The learned potential is poor for open 4f shells, so it melted La in place of Pr, and only the DFT relaxation tells the two apart. There Pr is trivalent, with its 4f electrons held in the core, so their levels are left out of the gap.", "check_against_measurements": "This method missed its check: for six elements, differences between mean shifts were 0.32 V off, where 0.25 was allowed and predicting no change gives 0.44. That supports a large change's direction, and not its size. The other quantities are unchecked. No measured shift was compared for Ga. No measured shift was compared for Pr.", "limits": "There is no silicon channel, gate metal or fixed charge, and the layer was put at the interface by hand. The potentials have no explicit long-range electrostatics. PET-MAD's energies favour large dipoles more than r²SCAN's do, so it probably exaggerates differences between layers. The slab's free faces can set its gap. The melt's height is fixed by an assumed volume for each oxide, which the added thickness mostly repeats.", "note": "This is one small glass. Its step scatters from glass to glass by 0.6 to 1.2 V, depending on the layer, so only the mean of many is a prediction. A state's shares are as our DFT code divides it among the atoms, and another division would give other shares.", "caution": "Some of these results are doubtful; see the notes after them.", "zero_of_the_shifts": "The blank only adds HfO₂ to HfO₂, which should shift nothing, yet its vacuum step lies 0.26 ± 0.05 V from that of the stack with no layer, for an unknown cause. So the zero of these shifts is unsure by about that much, and those from the blank were mostly more negative than the measured ones. This layer's mean shift is negative from the blank and positive from the stack with no layer, so the calculation doesn't show which way it moves a threshold.", "threshold_shift_of_all_cells_V": {"mean": -0.034, "standard_error": 0.068, "cells": 127, "mean_from_the_stack_with_no_layer": 0.227}, "r2SCAN": {"vacuum_step_hafnia_less_silica_eV": -1.77, "slab_gap_eV": 3.577, "highest_filled_state_shares": {"O": 0.95, "Si": 0.01, "Hf": 0.01, "Ga": 0.02, "Pr": 0.01}, "lowest_empty_state_shares": {"O": 0.48, "Si": 0.01, "Hf": 0.1, "Ga": 0.41, "Pr": 0.0}, "threshold_shift_V": 0.347, "largest_force_left_eV_per_angstrom": 0.06, "dopants": {"Ga": {"effective_coordination_number": 4.06, "oxygen_bond_angstrom": 1.871, "share_of_its_oxygens_on_Si": 0.35, "share_of_its_oxygens_on_Hf": 0.65}, "Pr": {"effective_coordination_number": 5.47, "oxygen_bond_angstrom": 2.46, "share_of_its_oxygens_on_Si": 0.64, "share_of_its_oxygens_on_Hf": 0.5}}, "Si_O_Si_bridges": 41, "oxygens_on_one_Si": 14, "O_O_bonds": 0}, "structure_from_the_learned_potentials": {"cell_angstrom": [10.5, 10.5, 29.0], "elements": "O O Si O O O O O O Si Si O Si Si Si O O O Si O O O Si O O O Si Si O O Si O O O Si O Si O O Si O O O O O Si O Si O Si Si O O Si Si Si O O O O O Si O O O O Si Si O O O O Hf Hf O Hf O O Hf O Hf O O Hf Hf O Hf O Hf O O O O O O Hf O O O O O Hf O Hf O O Hf Hf O O Hf O O O O O O O O O Hf O O O O Hf O O Hf Hf Hf O O Hf O Hf Hf O O O O O Hf O O O O O O Ga O Ga O Ga O Ga O Ga Ga Pr O Pr O O", "tags": "10000100011111010100010000011110100100011101110110011100100100010010101011121212111122212122221111112211112121212221212212112212111122222222112211111111111111111111", "positions_angstrom": [[5.471, 4.363, 10.256], [2.27, 1.735, 8.45], [4.449, 5.534, 6.252], [8.019, 7.15, 5.26], [8.524, 3.012, 6.484], [10.489, 5.097, 10.567], [5.318, 6.712, 5.511], [0.569, 9.319, 8.7], [6.514, 10.289, 7.75], [2.971, 0.796, 9.579], [2.977, 7.59, 11.855], [5.76, 8.8, 9.751], [0.753, 1.385, 11.805], [9.766, 7.282, 15.156], [6.81, 8.898, 8.567], [7.468, 1.263, 13.546], [5.598, 1.404, 5.887], [8.329, 9.03, 9.182], [6.651, 0.181, 6.152], [6.735, 7.722, 7.458], [9.37, 0.597, 7.903], [0.013, 5.881, 15.125], [8.494, 4.187, 7.597], [1.124, 5.967, 8.375], [9.398, 8.479, 6.951], [2.342, 7.92, 7.229], [1.857, 1.486, 6.862], [9.662, 3.729, 10.264], [5.98, 2.678, 11.961], [3.896, 6.316, 12.261], [6.662, 4.072, 11.4], [7.057, 4.287, 8.297], [6.658, 5.261, 12.449], [2.818, 5.676, 6.158], [5.484, 4.293, 8.642], [2.095, 1.117, 10.9], [4.62, 2.615, 6.385], [8.17, 0.663, 5.715], [8.886, 5.684, 7.181], [5.041, 9.82, 10.784], [2.152, 8.153, 13.109], [4.391, 4.415, 13.991], [1.88, 10.378, 6.63], [3.886, 8.903, 11.431], [10.318, 2.412, 10.965], [1.437, 5.65, 9.97], [4.791, 5.529, 7.848], [7.707, 0.644, 15.019], [4.474, 0.787, 10.209], [1.972, 9.331, 7.864], [1.638, 6.504, 6.909], [8.141, 3.825, 10.828], [9.947, 8.342, 14.007], [6.88, 7.988, 15.287], [9.27, 1.555, 6.58], [6.573, 7.714, 5.838], [1.956, 7.05, 10.666], [0.367, 1.914, 6.303], [4.869, 4.063, 5.652], [6.174, 10.397, 11.786], [4.868, 2.918, 7.986], [9.285, 6.987, 6.298], [3.149, 9.836, 8.856], [5.69, 7.513, 14.327], [9.59, 3.572, 8.625], [6.321, 9.27, 5.365], [6.076, 1.228, 12.725], [9.541, 9.507, 8.207], [0.132, 10.499, 12.273], [3.066, 2.214, 6.065], [2.472, 4.468, 10.324], [0.346, 6.641, 5.907], [4.986, 4.453, 19.497], [8.352, 4.282, 19.606], [3.118, 8.276, 16.543], [3.067, 0.72, 22.203], [9.977, 3.219, 19.704], [8.317, 9.812, 21.724], [4.504, 10.087, 19.518], [6.566, 7.407, 23.738], [1.418, 9.295, 16.917], [0.6, 0.695, 17.41], [9.941, 5.856, 20.102], [6.481, 1.74, 18.091], [10.067, 5.968, 22.214], [3.063, 4.593, 23.688], [8.32, 3.303, 23.311], [1.646, 10.231, 15.046], [4.818, 8.554, 23.308], [8.374, 8.346, 19.084], [1.318, 7.084, 21.922], [4.816, 1.838, 21.918], [4.817, 7.086, 21.92], [3.065, 9.844, 23.671], [10.108, 0.386, 20.095], [9.981, 7.049, 18.452], [6.657, 3.173, 19.725], [0.157, 3.026, 16.272], [6.377, 8.049, 16.831], [2.9, 5.312, 16.822], [10.065, 7.406, 23.737], [3.067, 5.967, 22.214], [3.223, 0.933, 20.215], [1.133, 4.393, 19.57], [5.133, 5.884, 18.09], [6.053, 4.684, 15.693], [6.566, 5.97, 22.211], [1.39, 0.994, 19.299], [10.071, 2.153, 23.731], [9.224, 0.908, 15.454], [8.317, 8.557, 23.309], [4.924, 3.222, 17.868], [8.322, 4.562, 21.731], [1.321, 1.837, 21.912], [1.312, 9.809, 21.724], [8.305, 0.795, 18.169], [6.569, 9.849, 23.68], [4.717, 8.124, 19.146], [4.822, 9.81, 21.725], [10.072, 4.596, 23.689], [3.274, 6.904, 18.016], [3.067, 2.15, 23.738], [6.602, 5.769, 20.099], [3.336, 1.867, 15.899], [4.813, 4.56, 21.732], [4.816, 3.303, 23.313], [8.135, 5.878, 17.983], [6.568, 4.596, 23.682], [4.088, 3.861, 15.918], [6.554, 7.31, 18.636], [1.45, 1.912, 15.171], [3.063, 5.48, 19.802], [8.316, 7.086, 21.92], [10.069, 0.718, 22.204], [6.567, 2.156, 23.734], [1.317, 8.553, 23.309], [6.567, 0.721, 22.206], [3.07, 7.404, 23.74], [10.066, 9.847, 23.679], [8.318, 1.837, 21.918], [2.144, 3.83, 14.958], [1.999, 2.835, 18.869], [1.32, 3.302, 23.31], [1.317, 4.558, 21.729], [0.43, 5.292, 17.864], [8.127, 3.283, 17.531], [6.613, 1.337, 16.028], [4.738, 1.107, 13.608], [10.187, 8.063, 16.6], [9.489, 1.784, 17.087], [6.507, 0.332, 19.946], [0.852, 9.328, 13.458], [8.151, 6.95, 15.281], [5.296, 5.955, 13.446], [7.207, 9.556, 14.942], [1.035, 4.771, 16.136], [1.368, 7.707, 18.519], [7.508, 4.759, 16.606], [8.413, 10.165, 19.698], [4.482, 10.335, 15.501], [5.086, 0.308, 17.791], [3.355, 3.574, 12.15], [1.391, 2.133, 13.124], [2.543, 10.014, 18.437]]}, "structure_after_r2SCAN": {"cell_angstrom": [10.5, 10.5, 29.0], "elements": "O O Si O O O O O O Si Si O Si Si Si O O O Si O O O Si O O O Si Si O O Si O O O Si O Si O O Si O O O O O Si O Si O Si Si O O Si Si Si O O O O O Si O O O O Si Si O O O O Hf Hf O Hf O O Hf O Hf O O Hf Hf O Hf O Hf O O O O O O Hf O O O O O Hf O Hf O O Hf Hf O O Hf O O O O O O O O O Hf O O O O Hf O O Hf Hf Hf O O Hf O Hf Hf O O O O O Hf O O O O O O Ga O Ga O Ga O Ga O Ga Ga Pr O Pr O O", "tags": "10000100011111010100010000011110100100011101110110011100100100010010101011121212111122212122221111112211112121212221212212112212111122222222112211111111111111111111", "positions_angstrom": [[5.467, 4.414, 10.254], [2.27, 1.735, 8.45], [4.449, 5.534, 6.252], [8.019, 7.15, 5.26], [8.524, 3.012, 6.484], [10.48, 5.138, 10.563], [5.318, 6.712, 5.511], [0.569, 9.319, 8.7], [6.514, 10.289, 7.75], [2.992, 0.802, 9.568], [2.96, 7.584, 11.868], [5.756, 8.78, 9.748], [0.802, 1.491, 11.784], [9.556, 7.48, 15.113], [6.81, 8.898, 8.567], [7.326, 1.389, 13.545], [5.598, 1.404, 5.887], [8.328, 9.034, 9.182], [6.651, 0.181, 6.152], [6.735, 7.722, 7.458], [9.37, 0.597, 7.903], [-0.295, 6.029, 15.137], [8.494, 4.187, 7.597], [1.124, 5.967, 8.375], [9.398, 8.479, 6.951], [2.342, 7.92, 7.229], [1.857, 1.486, 6.862], [9.655, 3.775, 10.257], [5.929, 2.653, 11.83], [3.87, 6.306, 12.264], [6.648, 4.083, 11.404], [7.057, 4.287, 8.297], [6.559, 5.169, 12.552], [2.818, 5.676, 6.158], [5.484, 4.293, 8.642], [2.175, 1.241, 10.91], [4.62, 2.615, 6.385], [8.17, 0.663, 5.715], [8.886, 5.684, 7.181], [5.031, 9.793, 10.779], [2.134, 8.183, 13.122], [4.17, 4.368, 13.978], [1.88, 10.378, 6.63], [3.852, 8.904, 11.411], [10.32, 2.457, 10.943], [1.436, 5.665, 9.964], [4.791, 5.529, 7.848], [7.442, 0.776, 15.027], [4.5, 0.77, 10.182], [1.972, 9.331, 7.864], [1.638, 6.504, 6.909], [8.14, 3.882, 10.852], [9.882, 8.498, 13.962], [6.6, 8.144, 15.235], [9.27, 1.555, 6.58], [6.573, 7.714, 5.838], [1.938, 7.059, 10.679], [0.367, 1.914, 6.303], [4.869, 4.063, 5.652], [6.153, 10.373, 11.795], [4.868, 2.918, 7.986], [9.285, 6.987, 6.298], [3.149, 9.836, 8.856], [5.468, 7.581, 14.269], [9.59, 3.572, 8.625], [6.321, 9.27, 5.365], [5.979, 1.239, 12.663], [9.541, 9.507, 8.207], [0.201, 10.602, 12.253], [3.066, 2.214, 6.065], [2.464, 4.471, 10.243], [0.346, 6.641, 5.907], [4.741, 4.67, 19.48], [8.095, 4.492, 19.583], [2.932, 8.511, 16.548], [2.808, 0.934, 22.188], [9.715, 3.45, 19.755], [8.057, 10.026, 21.71], [4.241, 10.289, 19.495], [6.306, 7.621, 23.723], [1.201, 9.47, 16.903], [0.38, 0.85, 17.405], [9.691, 6.085, 20.082], [6.228, 1.954, 18.071], [9.807, 6.182, 22.2], [2.803, 4.808, 23.673], [8.061, 3.517, 23.296], [1.531, 10.398, 15.031], [4.559, 8.769, 23.294], [8.136, 8.565, 19.061], [1.059, 7.298, 21.907], [4.556, 2.052, 21.903], [4.558, 7.3, 21.905], [2.805, 10.058, 23.656], [9.848, 0.593, 20.084], [9.721, 7.248, 18.419], [6.402, 3.386, 19.711], [-0.133, 3.136, 16.192], [6.116, 8.212, 16.787], [2.655, 5.542, 16.837], [9.806, 7.62, 23.722], [2.808, 6.181, 22.2], [2.977, 1.158, 20.2], [0.879, 4.592, 19.56], [4.908, 6.083, 18.083], [5.782, 5.016, 15.625], [6.307, 6.184, 22.197], [1.144, 1.171, 19.293], [9.811, 2.367, 23.716], [8.952, 0.894, 15.513], [8.058, 8.772, 23.295], [4.695, 3.447, 17.83], [8.062, 4.776, 21.717], [1.062, 2.052, 21.898], [1.053, 10.024, 21.709], [8.059, 1.033, 18.183], [6.31, 10.064, 23.666], [4.506, 8.335, 19.139], [4.563, 10.025, 21.71], [9.812, 4.81, 23.674], [3.05, 7.111, 17.997], [2.808, 2.364, 23.723], [6.365, 5.981, 20.082], [3.155, 2.046, 15.851], [4.553, 4.774, 21.717], [4.557, 3.517, 23.298], [7.886, 6.097, 17.934], [6.308, 4.811, 23.668], [3.82, 4.053, 15.92], [6.316, 7.524, 18.607], [1.285, 2.088, 15.125], [2.814, 5.685, 19.799], [8.056, 7.301, 21.906], [9.809, 0.933, 22.19], [6.307, 2.37, 23.719], [1.058, 8.768, 23.294], [6.307, 0.935, 22.191], [2.81, 7.618, 23.726], [9.807, 10.062, 23.665], [8.059, 2.052, 21.903], [1.888, 4.015, 15.06], [1.714, 3.026, 18.844], [1.06, 3.516, 23.296], [1.058, 4.772, 21.715], [0.13, 5.445, 17.855], [7.841, 3.501, 17.498], [6.369, 1.536, 16.006], [4.6, 1.155, 13.481], [9.974, 8.247, 16.563], [9.251, 1.906, 17.038], [6.25, 0.54, 19.936], [0.852, 9.392, 13.43], [7.938, 7.224, 15.207], [5.193, 5.901, 13.547], [6.799, 9.743, 14.903], [0.714, 4.92, 16.148], [1.125, 7.865, 18.469], [7.229, 4.965, 16.575], [8.151, 10.38, 19.688], [4.27, 10.503, 15.483], [4.82, 0.528, 17.782], [3.463, 3.515, 11.986], [1.408, 2.295, 13.089], [2.286, 10.158, 18.484]]}, "notes_on_the_results": {"known_limit": "Where our DFT code holds a lanthanide's 4f shell in the core, it uses pslibrary's PAW files with an added f projector. That projector was set by agreement with VASP, so a repeat in VASP isn't wholly independent. "}, "run_times": ["melt and quench of 2 cells with the learned potential PET-MAD, 64 runs (164 atoms): 2,189 to 5,315 s each on 4 vCPUs (AMD EPYC, Intel Xeon).", "r²SCAN relaxation in our DFT code, 127 runs (164 atoms): 112 to 1,288 s each on 16 vCPUs (AMD EPYC, Intel Xeon).", "HSE06 single point in our DFT code, 4 runs (164 atoms): 423 to 804 s each on 16 vCPUs (AMD EPYC, Intel Xeon).", "r²SCAN relaxation in our DFT code (164 atoms): 599 s on 16 vCPUs (AMD EPYC)."]}